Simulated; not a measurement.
{"material": "amorphous SiO₂/largely crystalline HfO₂ with an oxide layer of 75% Nb and 25% Ga", "family": "dipole layers between amorphous silica and largely crystalline hafnia", "design": {"dopant": "Ga", "codopant": "Nb", "share": 75}, "added_cations_1e14_per_cm2": {"Ga": 1.81, "Nb": 5.44}, "method": "Learned potentials made this structure. NEP89 quenched the two films, and PET-MAD relaxed them, and then, with every mass set to 25 u, melted the middle of the stack at 5000 K, held it at 3200 K for 4.5 ps, cooled it to 1400 K in 9 ps and then to 100 K, and relaxed it. r²SCAN at 500 eV (PAW, Γ point, dipole correction) then relaxed it for up to 12 steps, towards 0.12 eV/Å. Atoms tagged 0 stayed where the potentials put them, and those tagged 2 moved as one body. The undoped stacks' and crystalline oxides' values were calculated beforehand in the DFT code, with the same PAW files. A threshold shift is the vacuum step of a blank, which is the same stack with a layer of HfO₂, less this stack's.", "check_against_measurements": "This method missed its check: for six elements, differences between mean shifts were 0.32 V off, where 0.25 was allowed and predicting no change gives 0.44. That supports a large change's direction, and not its size. The other quantities are unchecked. No measured shift was compared for Ga. No measured shift was compared for Nb.", "limits": "There is no silicon channel, gate metal or fixed charge, and the layer was put at the interface by hand. The potentials have no explicit long-range electrostatics. PET-MAD's energies favour large dipoles more than r²SCAN's do, so it probably exaggerates differences between layers. The slab's free faces can set its gap. The melt's height is fixed by an assumed volume for each oxide, which the added thickness mostly repeats.", "note": "This is one small glass. Its step scatters from glass to glass by 0.6 to 1.2 V, depending on the layer, so only the mean of many is a prediction. A state's shares are as the DFT code divides it among the atoms, and another division would give other shares.", "zero_of_the_shifts": "The blank only adds HfO₂ to HfO₂, which should shift nothing, yet its vacuum step lies 0.26 ± 0.05 V from that of the stack with no layer, for an unknown cause. So the zero of these shifts is unsure by about that much, and those from the blank were mostly more negative than the measured ones. This layer's mean shift is negative from the blank and positive from the stack with no layer, so the calculation doesn't show which way it moves a threshold.", "threshold_shift_of_all_cells_V": {"mean": -0.053, "standard_error": 0.064, "cells": 125, "mean_from_the_stack_with_no_layer": 0.201}, "r2SCAN": {"vacuum_step_hafnia_less_silica_eV": -1.645, "slab_gap_eV": 3.284, "highest_filled_state_shares": {"O": 0.95, "Si": 0.0, "Hf": 0.03, "Nb": 0.01, "Ga": 0.0}, "lowest_empty_state_shares": {"O": 0.31, "Si": 0.01, "Hf": 0.05, "Nb": 0.63, "Ga": 0.0}, "threshold_shift_V": 0.276, "largest_force_left_eV_per_angstrom": 0.103, "dopants": {"Ga": {"effective_coordination_number": 4.12, "oxygen_bond_angstrom": 1.878, "share_of_its_oxygens_on_Si": 0.14, "share_of_its_oxygens_on_Hf": 0.57}, "Nb": {"effective_coordination_number": 4.94, "oxygen_bond_angstrom": 1.941, "share_of_its_oxygens_on_Si": 0.35, "share_of_its_oxygens_on_Hf": 0.46}}, "Si_O_Si_bridges": 41, "oxygens_on_one_Si": 15, "O_O_bonds": 0}, "structure_from_the_learned_potentials": {"cell_angstrom": [10.5, 10.5, 30.0], "elements": "O O Si O O O O Si Si O O Si O O O Si O O Si Si Si O O Si O O O Si O O Si Si O O O O O Si Si O O O Si Si O O Si O O Si O O O O O O O O O Si O Si Si O O O O Si Si O O Si Hf O O O Hf Hf O O O Hf O Hf O Hf Hf O O Hf Hf O O O O Hf O O O O Hf Hf O Hf Hf O O O O O O O O O Hf Hf Hf Hf O O O O O Hf O O Hf O O O O Hf O O O Hf Hf O O O Hf O O O O Nb Ga O O O O O Nb O O Ga O O O Nb O Nb Nb O O O O O O Nb", "tags": "10001011101011000110110111110011001110110101000100010101111001010000100011221212111121222222212221121212211211221112122212211111111212221122122111111111111111111111111111", "positions_angstrom": [[9.903, 3.034, 10.546], [0.514, 7.755, 8.287], [7.578, 5.099, 6.326], [5.448, 2.96, 7.68], [9.904, 0.37, 11.509], [6.96, 9.418, 6.109], [10.086, 8.162, 11.18], [9.49, 4.617, 10.834], [2.644, 0.547, 9.716], [1.35, 4.02, 5.741], [0.3, 2.14, 17.102], [0.034, 3.964, 6.726], [1.291, 1.392, 9.937], [4.856, 0.844, 15.223], [3.249, 5.728, 5.972], [6.077, 6.374, 8.58], [7.47, 6.648, 5.752], [9.635, 5.806, 9.711], [10.208, 1.422, 10.275], [3.808, 7.034, 6.736], [5.199, 2.751, 11.457], [5.76, 4.127, 12.146], [5.039, 7.69, 5.907], [6.447, 2.476, 18.988], [3.668, 8.257, 12.192], [6.174, 1.551, 10.821], [4.382, 2.091, 12.748], [6.604, 5.366, 11.498], [6.71, 7.757, 8.013], [0.316, 5.029, 7.917], [6.536, 0.098, 10.059], [4.359, 0.715, 13.653], [4.504, 6.445, 8.11], [2.979, 3.756, 7.813], [10.293, 5.416, 12.041], [3.192, 0.066, 11.146], [7.948, 4.541, 11.188], [4.164, 3.02, 8.637], [0.523, 6.833, 11.558], [8.545, 8.864, 13.083], [4.05, 3.232, 5.489], [1.496, 6.43, 10.254], [5.555, 2.891, 6.074], [9.085, 9.415, 11.63], [9.461, 0.794, 8.92], [3.743, 1.508, 9.045], [9.966, 0.881, 7.39], [7.82, 9.793, 10.662], [0.534, 10.145, 7.078], [2.902, 4.169, 6.221], [2.411, 9.718, 8.817], [6.043, 6.049, 10.139], [6.595, 4.036, 5.561], [6.795, 6.652, 12.463], [0.008, 2.388, 7.114], [5.612, 3.538, 15.683], [5.345, 9.491, 10.272], [5.294, 10.192, 12.792], [2.96, 10.379, 13.829], [0.559, 6.25, 8.928], [9.084, 4.483, 6.16], [10.388, 8.954, 16.002], [1.488, 8.949, 7.731], [4.469, 3.506, 10.167], [8.576, 0.774, 6.58], [6.12, 1.372, 5.898], [6.996, 5.216, 7.861], [7.029, 0.372, 6.834], [4.394, 9.536, 11.57], [2.605, 8.134, 6.845], [6.599, 0.377, 8.459], [6.583, 7.89, 6.388], [1.938, 2.056, 18.828], [5.486, 9.164, 20.286], [6.513, 5.61, 24.503], [1.594, 0.362, 22.697], [4.3, 3.938, 20.332], [2.705, 9.109, 22.979], [4.306, 5.796, 16.728], [9.371, 3.86, 22.499], [8.449, 2.249, 15.411], [1.537, 5.553, 19.3], [8.541, 0.031, 18.537], [9.348, 3.991, 20.36], [4.071, 2.112, 24.467], [1.565, 9.025, 19.107], [0.119, 0.359, 24.084], [4.124, 0.363, 22.503], [9.32, 2.112, 24.458], [2.708, 2.112, 22.988], [7.955, 5.609, 22.975], [9.318, 5.615, 24.454], [6.514, 9.105, 24.504], [3.187, 0.096, 18.772], [1.262, 2.11, 24.511], [5.37, 0.356, 24.088], [4.122, 3.859, 22.504], [0.325, 7.251, 18.76], [0.193, 8.952, 20.591], [6.84, 3.857, 22.696], [4.284, 7.4, 20.319], [5.368, 7.357, 24.081], [3.515, 7.524, 14.944], [5.369, 3.858, 24.089], [7.957, 2.109, 22.981], [8.031, 7.52, 18.845], [0.201, 5.652, 20.814], [1.591, 3.86, 22.698], [7.394, 3.721, 19.627], [5.531, 7.368, 18.418], [9.369, 7.359, 22.492], [6.841, 0.358, 22.694], [8.094, 5.744, 20.901], [3.004, 9.148, 20.864], [7.727, 7.287, 14.023], [0.116, 3.86, 24.087], [6.959, 9.18, 18.88], [2.705, 5.612, 22.981], [1.261, 5.612, 24.505], [9.373, 0.364, 22.496], [2.506, 3.732, 15.671], [4.119, 7.357, 22.497], [6.514, 2.106, 24.508], [4.384, 0.396, 20.404], [8.765, 2.031, 20.808], [0.63, 3.461, 19.516], [9.503, 0.202, 20.401], [2.991, 2.1, 20.653], [2.976, 5.55, 20.864], [9.277, 10.183, 15.908], [5.428, 5.642, 20.334], [0.116, 7.359, 24.079], [8.129, 9.18, 20.798], [1.588, 7.36, 22.687], [4.071, 9.108, 24.454], [7.955, 9.108, 22.973], [7.03, 5.679, 18.988], [5.598, 2.224, 20.512], [6.839, 7.359, 22.686], [1.263, 9.106, 24.504], [9.497, 7.261, 20.346], [9.32, 9.11, 24.449], [4.069, 5.612, 24.459], [9.142, 5.302, 18.694], [7.563, 2.258, 17.715], [7.606, 4.077, 15.697], [9.901, 6.144, 17.199], [2.97, 4.052, 18.706], [7.16, 5.287, 17.004], [6.021, 9.465, 17.065], [9.581, 4.526, 16.051], [0.88, 8.943, 14.74], [4.086, 3.904, 16.686], [1.116, 5.364, 17.29], [5.719, 0.849, 18.654], [0.773, 3.839, 16.306], [5.331, 3.593, 18.414], [3.49, 1.976, 17.286], [3.612, 9.175, 16.733], [2.49, 8.47, 13.775], [6.226, 7.601, 15.26], [9.053, 1.281, 16.882], [4.51, 0.277, 17.024], [2.808, 7.321, 18.999], [9.494, 7.532, 15.989], [0.749, 9.312, 17.31], [0.733, 0.602, 19.44], [1.398, 7.218, 12.841], [7.786, 5.241, 14.33], [4.848, 7.639, 16.501]]}, "structure_after_r2SCAN": {"cell_angstrom": [10.5, 10.5, 30.0], "elements": "O O Si O O O O Si Si O O Si O O O Si O O Si Si Si O O Si O O O Si O O Si Si O O O O O Si Si O O O Si Si O O Si O O Si O O O O O O O O O Si O Si Si O O O O Si Si O O Si Hf O O O Hf Hf O O O Hf O Hf O Hf Hf O O Hf Hf O O O O Hf O O O O Hf Hf O Hf Hf O O O O O O O O O Hf Hf Hf Hf O O O O O Hf O O Hf O O O O Hf O O O Hf Hf O O O Hf O O O O Nb Ga O O O O O Nb O O Ga O O O Nb O Nb Nb O O O O O O Nb", "tags": "10001011101011000110110111110011001110110101000100010101111001010000100011221212111121222222212221121212211211221112122212211111111212221122122111111111111111111111111111", "positions_angstrom": [[9.89, 3.089, 10.535], [0.514, 7.755, 8.287], [7.578, 5.099, 6.326], [5.448, 2.96, 7.68], [9.966, 0.445, 11.486], [6.96, 9.418, 6.109], [10.127, 8.216, 11.192], [9.53, 4.684, 10.867], [2.638, 0.553, 9.708], [1.35, 4.02, 5.741], [0.57, 2.676, 16.937], [0.034, 3.964, 6.726], [1.301, 1.438, 9.89], [4.963, 1.264, 15.095], [3.249, 5.728, 5.972], [6.077, 6.374, 8.58], [7.47, 6.648, 5.752], [9.637, 5.834, 9.708], [10.224, 1.485, 10.243], [3.808, 7.034, 6.736], [5.239, 2.855, 11.395], [5.788, 4.214, 12.117], [5.039, 7.69, 5.907], [6.71, 3.048, 18.852], [3.803, 8.357, 12.305], [6.228, 1.648, 10.782], [4.335, 2.221, 12.611], [6.618, 5.481, 11.526], [6.71, 7.757, 8.013], [0.316, 5.029, 7.917], [6.572, 0.168, 10.06], [4.404, 0.918, 13.591], [4.504, 6.445, 8.11], [2.979, 3.756, 7.813], [10.41, 5.465, 12.024], [3.167, 0.059, 11.144], [8.014, 4.708, 11.326], [4.164, 3.02, 8.637], [0.604, 6.905, 11.569], [8.587, 9.052, 13.048], [4.05, 3.232, 5.489], [1.519, 6.471, 10.233], [5.555, 2.891, 6.074], [9.15, 9.506, 11.587], [9.461, 0.794, 8.92], [3.743, 1.508, 9.045], [9.966, 0.881, 7.39], [7.871, 9.869, 10.636], [0.534, 10.145, 7.078], [2.902, 4.169, 6.221], [2.411, 9.718, 8.817], [6.076, 6.087, 10.137], [6.595, 4.036, 5.561], [6.678, 6.815, 12.454], [0.008, 2.388, 7.114], [5.84, 4.031, 15.575], [5.387, 9.567, 10.306], [5.352, 10.374, 12.77], [3.051, 10.555, 13.841], [0.559, 6.25, 8.928], [9.084, 4.483, 6.16], [10.484, 9.438, 15.889], [1.488, 8.949, 7.731], [4.488, 3.577, 10.121], [8.576, 0.774, 6.58], [6.12, 1.372, 5.898], [6.996, 5.216, 7.861], [7.029, 0.372, 6.834], [4.443, 9.636, 11.6], [2.605, 8.134, 6.845], [6.599, 0.377, 8.459], [6.583, 7.89, 6.388], [2.163, 2.644, 18.674], [5.725, 9.76, 20.16], [6.76, 6.214, 24.354], [1.842, 0.966, 22.548], [4.546, 4.512, 20.185], [2.952, 9.713, 22.829], [4.562, 6.274, 16.777], [9.618, 4.464, 22.349], [8.687, 2.723, 15.28], [1.784, 6.132, 19.148], [8.774, 0.623, 18.389], [9.59, 4.578, 20.219], [4.318, 2.716, 24.318], [1.787, 9.601, 18.927], [0.366, 0.962, 23.935], [4.372, 0.966, 22.354], [9.567, 2.715, 24.309], [2.955, 2.716, 22.838], [8.202, 6.213, 22.826], [9.565, 6.218, 24.305], [6.762, 9.709, 24.354], [3.425, 0.674, 18.637], [1.509, 2.714, 24.362], [5.617, 0.96, 23.938], [4.369, 4.463, 22.354], [0.603, 7.822, 18.643], [0.43, 9.549, 20.431], [7.088, 4.461, 22.547], [4.519, 7.983, 20.183], [5.616, 7.961, 23.932], [3.449, 7.834, 15.104], [5.616, 4.462, 23.939], [8.204, 2.713, 22.831], [8.267, 8.112, 18.728], [0.453, 6.232, 20.67], [1.839, 4.464, 22.548], [7.631, 4.311, 19.496], [5.778, 7.944, 18.352], [9.616, 7.962, 22.342], [7.088, 0.962, 22.544], [8.338, 6.341, 20.761], [3.236, 9.734, 20.709], [7.646, 7.57, 13.931], [0.364, 4.464, 23.937], [7.188, 9.759, 18.753], [2.952, 6.215, 22.832], [1.508, 6.216, 24.356], [9.62, 0.967, 22.347], [2.746, 4.303, 15.524], [4.366, 7.961, 22.348], [6.761, 2.71, 24.358], [4.627, 0.99, 20.268], [9.009, 2.62, 20.655], [0.852, 4.048, 19.349], [9.748, 0.793, 20.255], [3.234, 2.689, 20.505], [3.216, 6.15, 20.704], [9.422, 10.703, 15.756], [5.662, 6.209, 20.202], [0.364, 7.963, 23.929], [8.365, 9.799, 20.651], [1.835, 7.964, 22.537], [4.319, 9.711, 24.304], [8.202, 9.712, 22.824], [7.265, 6.272, 18.861], [5.858, 2.79, 20.387], [7.086, 7.963, 22.536], [1.51, 9.71, 24.354], [9.754, 7.845, 20.202], [9.568, 9.714, 24.299], [4.317, 6.216, 24.309], [9.381, 5.9, 18.583], [7.837, 2.872, 17.562], [7.828, 4.499, 15.662], [10.104, 6.644, 17.058], [3.203, 4.615, 18.564], [7.403, 5.807, 16.9], [6.184, 9.982, 16.95], [9.795, 5.018, 15.962], [0.879, 9.273, 14.569], [4.306, 4.409, 16.564], [1.336, 5.922, 17.136], [5.979, 1.421, 18.503], [1.015, 4.391, 16.137], [5.559, 4.12, 18.289], [3.709, 2.533, 17.156], [3.755, 9.712, 16.671], [2.525, 8.656, 13.778], [6.203, 8.045, 15.182], [9.325, 1.791, 16.75], [4.708, 0.797, 16.926], [3.09, 7.915, 18.804], [9.573, 8.055, 16.001], [0.903, 9.882, 17.143], [0.969, 1.18, 19.276], [1.484, 7.331, 12.837], [7.999, 5.603, 14.236], [4.926, 8.134, 16.502]]}, "run_times": ["melt and quench of 2 cells with the learned potential PET-MAD, 64 runs (170 atoms): 2,083 to 6,668 s each on 4 vCPUs (AMD EPYC, Intel Xeon).", "r²SCAN relaxation, 128 runs (170 atoms): 102 to 1,479 s each on 16 vCPUs (AMD EPYC, Intel Xeon).", "HSE06 single point, 4 runs (170 atoms): 487 to 857 s each on 16 vCPUs (AMD EPYC, Intel Xeon)."]}